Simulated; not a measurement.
{"material": "amorphous Si₆₄Mg₃₆ oxynitride with 34% N", "family": "silicate glasses and oxynitrides", "design": {"base": "Si", "second": "Mg", "second_percent": 36, "third": null, "third_percent": 0, "fourth": null, "fourth_percent": 0, "nitrogen": 34}, "nominal_atomic_percent": {"Mg": 14.99, "N": 19.84, "O": 38.52, "Si": 26.65}, "method": "One cell of this glass, which learned potentials quenched from the melt and DFT then relaxed. One cell's values scatter about the glass's. Springs kept the hot anions from pairing. So fast a quench leaves more disorder than a real glass has, and the composition may really crystallise or unmix. VASP then calculated the cells in r²SCAN+rVV10 at one k-point, without spin. A cell counts as relaxed if no force is over 0.15 eV/Å. A learned potential proposes how the ions follow a strain or a field, and directions in which it slides are pinned. That can leave one cell's modulus a fifth too high. The moduli are Voigt's averages, an upper bound. Neighbours are counted within 1.32 times the cation's usual distance to its three nearest anions, and their means are over the cations. The mean bond length averages each kind of bond's median. The formation energy is from the elements' crystals and molecules, whose runs had their own cutoff and k-meshes, with no correction. The electrons' responses are plain r²SCAN's. The spectrum is of independent electrons on a finer mesh, with the empty bands raised by HSE06's shift. Tauc's line is fitted where α is 30,000 to 200,000 per cm, and no gap is given where it ends well below the cells' lowest transitions. The index is at 633 nm, from ε∞ in a finite field, with that spectrum's dispersion.", "check_against_measurements": {"summary": "Against measurements on dense films and bulk glasses of oxides and oxynitrides, this method's mean error, and its root-mean-square error in a change, were: density 1% low and 5% (45 cases); Young's modulus 18% low and 21% (29 cases); index 1% high and 3% (34 cases); dielectric constant κ 3% low and 37% (76 cases); Tauc gap 13% low and 23% (31 cases, and 1 with no value). Over amorphous materials of all sorts, they were 1% high and 2% for 50 bond lengths, and 1% high and 13% for 53 coordination numbers. No formation energy or thermal conductivity was compared.", "properties": {"density": {"bar": "met", "least_change_taken_as_resolved": "12%"}, "Young's modulus": {"bar": "missed, with an error in a change of 21% (23% among films), against a bar of 11% and 64% for predicting no change", "least_change_taken_as_resolved": "26%"}, "refractive index": {"bar": "missed, with an error in a change of 4.1% among films, against a bar of 3.5% and 19% for predicting no change", "least_change_taken_as_resolved": "7%"}, "dielectric constant κ": {"bar": "missed, with an error in a change of 37% (45% among films), against a bar of 15% and 90% for predicting no change", "least_change_taken_as_resolved": "45%"}, "Tauc gap": {"bar": "missed, with an error in a change of 23%, against a bar of 9% and 39% for predicting no change", "least_change_taken_as_resolved": "26%"}, "mean bond length": {"bar": "missed, with an error in a change of 2.7% among films, against a bar of 2% and 22% for predicting no change", "least_change_taken_as_resolved": "4%"}, "mean coordination number": {"bar": "missed, with an error in a change of 13% (15% among films), against a bar of 10% and 69% for predicting no change", "least_change_taken_as_resolved": "17%"}}}, "atoms_in_the_cell": {"Mg": 15, "N": 20, "O": 39, "Si": 27}, "density_g_per_cm3": 2.816, "youngs_modulus_gpa": 132.449, "mean_coordination": 4.262, "mean_bond_length_angstrom": 1.843, "formation_energy_ev_per_atom": -2.303, "static_dielectric_constant": 7.789, "refractive_index": 1.731, "tauc_gap_ev": 5.448, "bulk_modulus_gpa": 98.493, "shear_modulus_gpa": 51.905, "electronic_dielectric_constant": 2.938, "hse06_gap_between_levels_at_gamma_ev": 4.47, "failures": [], "structure_from_the_learned_potential": {"cubic_cell_side_angstrom": 10.635, "positions_angstrom": {"Mg": [[7.131, 5.335, 2.172], [1.815, 3.387, 2.987], [2.62, 8.846, 0.217], [8.537, 7.885, 9.014], [9.371, 4.597, 0.377], [0.741, 6.912, 9.173], [9.573, 0.051, 6.443], [8.125, 8.222, 4.365], [4.323, 6.59, 1.136], [1.825, 6.309, 2.572], [0.016, 9.762, 2.721], [3.831, 2.047, 4.957], [8.099, 2.898, 8.683], [4.413, 0.142, 7.722], [5.267, 3.603, 0.961]], "N": [[8.822, 8.817, 2.497], [3.0, 0.38, 9.439], [7.99, 5.072, 9.28], [1.054, 8.949, 9.469], [3.89, 6.528, 3.23], [9.758, 6.807, 7.791], [10.492, 0.023, 0.791], [3.097, 9.187, 7.533], [5.709, 0.58, 5.988], [10.058, 2.291, 9.449], [8.29, 1.672, 5.42], [6.761, 7.561, 9.672], [9.186, 5.957, 2.049], [0.558, 4.894, 9.92], [6.462, 3.029, 7.282], [8.535, 4.372, 4.243], [5.624, 4.838, 5.284], [5.371, 5.529, 8.238], [2.155, 1.279, 3.632], [8.948, 9.808, 9.213]], "O": [[10.336, 2.396, 3.71], [5.058, 8.735, 4.821], [6.587, 9.513, 1.071], [2.529, 6.486, 7.988], [4.597, 0.432, 3.596], [9.775, 7.871, 0.094], [6.977, 9.867, 3.811], [0.647, 4.998, 3.556], [3.21, 7.18, 5.593], [9.758, 6.736, 4.824], [9.619, 2.58, 1.235], [4.236, 2.085, 0.663], [1.587, 2.07, 0.598], [7.807, 5.592, 6.53], [3.291, 4.688, 9.741], [7.579, 1.479, 10.225], [0.922, 0.361, 7.635], [7.833, 0.908, 7.731], [3.387, 3.807, 4.159], [6.111, 10.131, 9.249], [7.163, 6.558, 3.977], [5.45, 4.476, 2.687], [3.195, 1.434, 6.678], [10.593, 10.512, 4.552], [7.311, 3.468, 1.198], [7.838, 0.894, 2.151], [0.954, 7.996, 6.378], [5.791, 5.49, 0.365], [1.604, 3.066, 8.083], [2.306, 6.724, 0.42], [0.757, 2.077, 5.869], [3.77, 4.183, 7.063], [4.477, 8.345, 0.215], [9.78, 4.077, 7.614], [2.355, 4.551, 1.562], [0.566, 7.851, 2.31], [2.855, 9.088, 3.562], [9.016, 8.801, 6.068], [2.928, 10.519, 1.417]], "Si": [[8.821, 5.406, 7.808], [0.707, 1.275, 4.453], [0.028, 1.636, 0.267], [3.792, 7.877, 4.26], [9.775, 5.518, 3.652], [2.051, 5.098, 0.094], [3.665, 5.281, 8.272], [2.5, 7.8, 6.892], [5.612, 10.251, 4.638], [7.579, 9.914, 2.261], [6.462, 5.918, 9.531], [10.045, 7.557, 6.283], [1.713, 1.751, 7.154], [6.939, 1.636, 6.467], [5.443, 4.321, 6.944], [10.259, 9.509, 10.221], [3.097, 0.006, 3.04], [4.507, 4.956, 3.899], [1.987, 10.013, 8.523], [5.935, 8.822, 10.347], [9.684, 7.566, 1.727], [2.995, 1.204, 0.256], [8.052, 2.064, 1.073], [7.641, 0.164, 9.188], [0.25, 3.581, 8.806], [7.228, 5.347, 5.033], [8.992, 2.791, 4.519]]}}, "structure_relaxed_by_dft": {"cubic_cell_side_angstrom": 10.612, "positions_angstrom": {"Mg": [[7.104, 5.339, 2.169], [1.794, 3.385, 3.004], [2.584, 8.805, 0.245], [8.516, 7.871, 8.985], [9.321, 4.592, 0.378], [0.735, 6.901, 9.18], [9.54, 0.058, 6.429], [8.107, 8.207, 4.366], [4.297, 6.584, 1.116], [1.818, 6.288, 2.587], [0.024, 9.74, 2.724], [3.823, 2.025, 4.928], [8.081, 2.895, 8.657], [4.413, 0.15, 7.706], [5.287, 3.594, 0.959]], "N": [[8.802, 8.793, 2.483], [3.004, 0.41, 9.392], [7.965, 5.066, 9.265], [1.062, 8.937, 9.442], [3.896, 6.497, 3.211], [9.75, 6.786, 7.778], [10.475, 0.021, 0.801], [3.103, 9.169, 7.502], [5.7, 0.565, 5.984], [10.037, 2.266, 9.422], [8.268, 1.656, 5.401], [6.731, 7.56, 9.637], [9.177, 5.94, 2.047], [0.54, 4.88, 9.897], [6.441, 3.02, 7.282], [8.519, 4.369, 4.249], [5.61, 4.825, 5.277], [5.344, 5.51, 8.234], [2.147, 1.258, 3.615], [8.925, 9.788, 9.206]], "O": [[10.315, 2.385, 3.693], [5.054, 8.702, 4.816], [6.557, 9.502, 1.074], [2.51, 6.473, 7.975], [4.594, 0.427, 3.586], [9.769, 7.842, 0.082], [6.968, 9.851, 3.805], [0.65, 4.991, 3.582], [3.199, 7.144, 5.574], [9.727, 6.743, 4.811], [9.622, 2.586, 1.229], [4.256, 2.075, 0.671], [1.602, 2.068, 0.587], [7.78, 5.601, 6.522], [3.269, 4.661, 9.723], [7.563, 1.482, 10.206], [0.924, 0.364, 7.605], [7.821, 0.91, 7.713], [3.372, 3.785, 4.152], [6.087, 10.123, 9.223], [7.14, 6.55, 3.957], [5.46, 4.427, 2.7], [3.198, 1.433, 6.649], [10.564, 10.48, 4.559], [7.325, 3.486, 1.183], [7.831, 0.904, 2.152], [0.952, 7.994, 6.357], [5.777, 5.492, 0.378], [1.602, 3.071, 8.065], [2.284, 6.708, 0.406], [0.767, 2.096, 5.845], [3.748, 4.178, 7.033], [4.448, 8.336, 0.21], [9.739, 4.055, 7.599], [2.33, 4.544, 1.573], [0.578, 7.833, 2.3], [2.864, 9.053, 3.535], [8.978, 8.789, 6.074], [2.935, 10.497, 1.397]], "Si": [[8.797, 5.396, 7.794], [0.706, 1.266, 4.447], [0.043, 1.626, 0.264], [3.795, 7.841, 4.244], [9.753, 5.51, 3.654], [2.028, 5.073, 0.097], [3.641, 5.262, 8.255], [2.497, 7.781, 6.872], [5.605, 10.219, 4.634], [7.568, 9.9, 2.255], [6.442, 5.913, 9.513], [10.021, 7.548, 6.275], [1.719, 1.757, 7.133], [6.921, 1.634, 6.456], [5.423, 4.311, 6.935], [10.246, 9.492, 10.196], [3.097, 10.611, 3.021], [4.501, 4.926, 3.894], [2.0, 9.996, 8.493], [5.906, 8.818, 10.322], [9.671, 7.545, 1.717], [3.01, 1.205, 0.242], [8.055, 2.07, 1.069], [7.625, 0.169, 9.169], [0.241, 3.565, 8.787], [7.208, 5.339, 5.023], [8.966, 2.781, 4.502]]}}, "run_times": ["melt and quench on the learned potential PET-MAD-S 1.6 (with VASP's single points, to correct its pressure), 6 runs (98 to 101 atoms): 3,503 to 6,251 s each on 4 vCPUs (Intel Xeon).", "r²SCAN+rVV10 relaxation in VASP, 6 runs (98 to 101 atoms): 179 to 387 s each on 16 vCPUs (AMD EPYC, Intel Xeon).", "r²SCAN response to a field in VASP, 4 runs (101 atoms): 445 to 802 s each on 16 vCPUs (AMD EPYC, Intel Xeon).", "r²SCAN+rVV10 force constants in VASP, 4 runs (101 atoms): 431 to 653 s each on 16 vCPUs (AMD EPYC).", "r²SCAN+rVV10 elastic constants in VASP, 6 runs (98 to 101 atoms): 452 to 756 s each on 16 vCPUs (AMD EPYC, Intel Xeon).", "HSE06 levels in VASP, 4 runs (101 atoms): 71 to 135 s each on 16 vCPUs (AMD EPYC, Intel Xeon).", "r²SCAN optical spectrum in VASP, 4 runs (101 atoms): 410 to 621 s each on 16 vCPUs (AMD EPYC, Intel Xeon)."]}